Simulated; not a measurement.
{"formula": "YWN3", "space_group": "P2_1/m", "property": "point defect", "of": {"defect": "interstitial N"}, "method": {"name": "DD-RSH-CAM supercell at one k-point, with the atoms held where r²SCAN left them after a search in PBEsol, and corrected for its size", "program": "VASP 6.6.1, with our DFT code for the band gap and the permittivities, and pydefect 0.10.1 for the correction"}, "notes": ["Charges from +3 to −3 were calculated, in a supercell of 80 atoms whose images lie 10.9 Å apart. There, at one mean-value k-point, away from Γ, VASP relaxed 25 defect structures with PBEsol, and then, with r²SCAN, the best at each charge that the defect held. A relaxation stops, often at its first step in the second functional, once it is predicted to gain under 4 meV more in the first or 8 meV in the second, and that gain is counted. One that runs out of steps may have up to 50 meV left. The size correction (after Kumagai and Oba) uses a static permittivity of 13 to 24 by axis.", "Each charge's spin was chosen at a k-point that splits degenerate levels, and in PBEsol unless another came close there, so a higher one may be the true one. Only its likeliest places were calculated, so a lower one may have been missed. Only the nearest neighbours are listed, so longer bonds may be left out.", "The remaining notes are on the crystal's structure and ground state.", "The gap in r²SCAN is typically 20 to 30% too narrow, by our tests."], "caution": "Some of these results are doubtful; see the notes after them.", "structure": {"cell": {"a": 5.714, "b": 3.633, "c": 7.924, "beta": 108.28}, "sites": [["Y", "2e", 0.2015, 0.25, 0.3998], ["W", "2e", 0.3847, 0.25, 0.8197], ["N", "2e", 0.0728, 0.25, 0.6539], ["N", "2e", 0.5612, 0.25, 0.6637], ["N", "2e", 0.6324, 0.25, 0.0904]], "relaxed_in": "r²SCAN", "starting_structure": "a calculated one from the Materials Project"}, "values": {"host_band_gap_eV": 2.76, "stable_charges": [3, 1, 0, -1, -3], "further_charges_may_be_stable": true, "transition_levels": [{"charges": "+3/+1", "above_valence_band_eV": 1.3, "below_conduction_band_eV": 1.46}, {"charges": "+1/0", "above_valence_band_eV": 1.54, "below_conduction_band_eV": 1.22}, {"charges": "0/-1", "above_valence_band_eV": 1.65, "below_conduction_band_eV": 1.11}, {"charges": "-1/-3", "above_valence_band_eV": 2.6, "below_conduction_band_eV": 0.16}]}, "ground_state": {"method": "r²SCAN", "program": "our DFT code", "energy_above_hull_meV_per_atom": 36, "magnetic_order": "none"}, "notes_on_the_results": {"notes": ["VASP then ran DD-RSH-CAM on seven of the defect's structures and on the perfect cell, with the atoms held. Those are the states that were stable in r²SCAN or might become so, and the hybrid hasn't tested any other charge. The valence-band top is the perfect cell's highest level, moved by r²SCAN's step from its k-point to the true top, and the gap of 2.8 eV is DD-RSH-CAM's by our DFT code. These values leave out spin–orbit coupling, which hardly changes the ground state's gap. DD-RSH-CAM's share of exact exchange falls from 100% at short range to 15% at long range, which is the inverse of the crystal's electronic permittivity, and is half way between at 0.4 Å. Where a band edge is made of d levels whose shell isn't full, DD-RSH-CAM's gap can be far too wide: by 1 to 3 eV in the monoxides from MnO to NiO (Liu et al., 2020, J. Phys.: Condens. Matter 32, 015502). In our tests it is 0.7 eV too wide in TiO₂, whose shell is empty, and in LiCoO₂, whose cobalt has no moment, it is 6.5 eV where HSE06 gives 4.2.", "As the Fermi level rises through the gap, the defect's charge goes from +3 to +1, then 0, then −1, then −3. (+3/+1) lies 1.30 eV above the valence-band top and 1.46 eV below the conduction-band bottom. It takes more than one electron at once, but there the charge +2 lies 0.04 eV higher, so near that a negative U isn't shown. (+1/0) lies 1.54 eV above the valence-band top and 1.22 eV below the conduction-band bottom. (0/−1) lies 1.65 eV above the valence-band top and 1.11 eV below the conduction-band bottom. (−1/−3) lies 2.60 eV above the valence-band top and 0.16 eV below the conduction-band bottom. It takes more than one electron at once (negative U), and there the charge −2 lies 0.61 eV higher.", "Counting from the valence-band top, the study from r²SCAN's energies, in HSE06's gap of 2.4 eV, has (+3/+1) at 0.92 eV; (+1/0) at 1.24 eV; (0/−1) at 1.31 eV; (−1/−3) at 2.13 eV. That puts (+3/+1) 1.46 eV, (+1/0) 1.14 eV, (0/−1) 1.07 eV and (−1/−3) 0.26 eV below HSE06's conduction-band bottom.", "At a charge of −3, it has 3 W at 2.13 to 2.20 Å, 3 N at 2.44 to 2.59 Å and 1 Y at 2.46 Å, and 2 N atoms have moved 0.8 to 0.9 Å off their sites. At a charge of −1, it has 1 N at 1.55 Å. At a charge of 0, with one unpaired electron and 57% of the atoms' spin on two N, it has 1 N at 1.43 Å. At a charge of +1, it has 2 N at 1.40 to 1.69 Å. At a charge of +3, it has 2 N at 1.31 to 1.34 Å, and one N atom has moved 0.7 Å towards it.", "At a charge of +3, DD-RSH-CAM leaves a force of 2.3 eV/Å, net of any in the perfect cell, on an atom, so that state might gain up to some tenths of an eV by relaxing.", "That near the conduction-band bottom, and at so high a charge, (−1/−3) may not lie in the gap at all, given the error of the correction for the cell's size. The search stops at a charge of +3, though the defect has more electrons to lose. So a level may be missing where the Fermi level is low.", "In r²SCAN another spin lay about as low at a charge of +1. The hybrid wasn't run with that spin, so such a charge may be more stable than it seems here.", "The charge 0 is stable by only 0.05 eV, which is within this method's error, so it may not be stable at all.", "The remaining notes are on the crystal's structure and ground state.", "The crystal lies 36 meV per atom above another structure of this formula, one from our own calculations in space group Pnma."], "on_the_method": {"known_error": "This sort of defect wasn't checked systematically, but donors' levels deeper than 0.1 eV were 0.4 eV from measured ones on average, and anion vacancies' 0.2 eV."}}, "run_times": {"this_property": ["Our DFT code, r²SCAN DFPT permittivity and Born charges with their ground state (10 atoms, 96 k-points, further k-points of its own for the field's response): 18 s on 16 vCPUs (AMD EPYC).", "Our DFT code, RPA@r²SCAN dielectric matrix at one q-point with its ground state (10 atoms, 4 k-points, 651 empty bands, 150 eV screening cutoff): 12 s on 16 vCPUs (AMD EPYC).", "Our DFT code, DD-RSH-CAM single point (10 atoms, 60 k-points): 55 s on 16 vCPUs (AMD EPYC).", "Our DFT code, DD-RSH-CAM's screened stand-in single point with band energies (10 atoms, 60 k-points, bands at 1 k-point): 57 s on 16 vCPUs (AMD EPYC).", "Our DFT code, r²SCAN single point (10 atoms, 60 k-points): 7 s on 4 vCPUs (AMD EPYC).", "Our DFT code, HSE06 single point with band energies (10 atoms, 60 k-points, bands at 1 k-point): 62 s on 16 vCPUs (AMD EPYC).", "Our DFT code, r²SCAN single point with band energies (10 atoms, 120 k-points, bands at 4 k-points): 9 s on 4 vCPUs (AMD EPYC).", "Our DFT code, r²SCAN DFPT Γ-point phonons, permittivity and Born charges with their ground state (10 atoms, 96 k-points, further k-points of its own for the field's response): 36 s on 16 vCPUs (AMD EPYC).", "pydefect, finite-size charge corrections, 36 runs: 2 to 5 s each on 4 vCPUs, summing to 1.9 min.", "Its runs, timed or not, include those on the perfect crystal, and the semilocal search for the defect's structures."]}}